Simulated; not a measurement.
{"formula": "CaYCuS3", "space_group": "Pnma", "property": "refractive index and optical absorption", "method": {"name": "r²SCAN by independent particles, moved to HSE06's gap, without excitons, local fields, phonons or spin–orbit coupling", "program": "dft", "known_error": "In our tests on 54 crystals with direct gaps over 1.2 eV, it missed the refractive index measured below the gap by 3% on average, while Abbe numbers were about a quarter too high, and absorption near the edge was often only half the measured."}, "notes": ["The onsets share the error of HSE06's gap. In our tests on 80 compounds of Cu or Ag, HSE06 missed the measured gap by 0.35 eV on average, and was usually too narrow.", "The remaining notes are on the crystal's structure and ground state.", "r²SCAN puts Cu's and Ag's filled d levels too high, so such a compound's gap is typically 0.6 to 1.1 eV too narrow, and can close."], "caution": "Some of these results are doubtful; see the notes after them.", "structure": {"cell": {"a": 10.774, "b": 3.929, "c": 11.235}, "sites": [["Ca", "4c", 0.1824, 0.25, 0.0035], ["Y", "4c", 0.0115, 0.25, 0.687], ["Cu", "4c", 0.2566, 0.25, 0.2846], ["S", "4c", 0.1097, 0.25, 0.4366], ["S", "4c", 0.2766, 0.25, 0.684], ["S", "4c", 0.4522, 0.25, 0.3621]], "relaxed_in": "r²SCAN", "starting_structure": "a calculated one from the Open Quantum Materials Database"}, "values": {"refractive_index_at_long_wavelengths": 2.57, "electronic_permittivity": 6.61, "refractive_index_at_589_nm": 2.81, "refractive_index_at_589_nm_by_polarisation": {"along a": 2.81, "along b": 2.76, "along c": 2.87}, "birefringence_at_long_wavelengths": 0.017, "birefringence_at_589_nm": 0.103, "abbe_number": null, "onset_of_direct_absorption_at_1_per_μm_eV": 2.27, "onset_above_band_gap_eV": 0.18, "onset_of_direct_absorption_at_10_per_μm_eV": 3.2, "direct_absorption_at_589_nm_per_μm": 0.015, "efficiency_of_an_ideal_solar_cell_0.5_μm_thick_by_direct_absorption_percent": 15.4}, "ground_state": {"method": "r²SCAN", "program": "dft", "energy_above_hull_meV_per_atom": 31, "magnetic_order": "none"}, "notes_on_the_results": {"notes": ["Every transition is moved up by 0.64 eV, which makes the least direct gap 2.09 eV, as in HSE06. That is also its band gap.", "The transition across r²SCAN's least direct gap, at Γ, is forbidden or nearly so: its Kane energy 2|p|²/m is under 0.01 eV. The first transition at that point whose mean Kane energy is 1 eV or more lies 0.47 eV higher.", "Some polarisation reaches 1 per μm at 2.24 eV, and at 2.50 eV all of them do, a spread of 0.26 eV. By axis, it is first reached at 2.40 eV along a, 2.50 eV along b and 2.24 eV along c.", "Up to 9 eV, the mean ε₂, smoothed by 0.1 eV, has peaks of 8.0 at 5.1 eV and 7.9 at 7.7 eV.", "Light of 589 nm lies above the direct gap, so the index there is the real part of a complex one, which we haven't tested and which can change fast with the wavelength. The mean index rises by 0.2604 from 656 to 486 nm, for an Abbe number of 7.0, which doesn't count, since the crystal absorbs at or near those wavelengths.", "Sunlight (AM1.5G) offers 12.7 mA/cm² above the band gap of 2.09 eV, of which a film 500 nm thick on a mirror, with no reflection at its front, absorbs 9.4. With only the radiative loss of a perfect absorber with that gap, a film's efficiency would be 15.4%.", "The remaining notes are on the crystal's structure and ground state.", "Started from a learned potential's guess instead, DFT relaxes the crystal into another form, with space group Pnma and 20.64 Å³ per atom, which is 31 meV per atom lower.", "The crystal lies 31 meV per atom above another structure of this formula, one from OQMD in space group Pnma too but with its atoms arranged differently."]}, "run_times": {"this_property": ["HSE06 single point with band energies (24 atoms, 32 k-points, bands at 1 k-point): 33 s on 32 vCPUs (Intel Xeon).", "r²SCAN single point with independent-particle optics (24 atoms, 40 k-points, 20-point k-mesh for the optics, 248 bands, k·p interpolation between the k-points): 2.3 min on 4 vCPUs (Intel Xeon).", "r²SCAN single point with independent-particle optics (24 atoms, 40 k-points, 1 k-point for the optics, 74 empty bands): 49 s on 4 vCPUs (Intel Xeon).", "Together these used 30 vCPU-minutes."]}}